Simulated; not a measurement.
{"formula": "Ge", "space_group": "Fd-3m", "property": "thermal expansion", "method": {"name": "the quasi-harmonic approximation to first order (Grüneisen's relation), by finite displacements in r²SCAN", "program": "The DFT code for the forces and stresses, with our own scripts for the phonons and their sums", "known_error": "In our test of r²SCAN on 31 insulators without moments, mostly simple and all bonded in three dimensions, the mean coefficient near 300 K was typically 9% from the measured one, and nine in ten were within 20%."}, "notes": ["The phonons are frozen waves at 6 special wavevectors, in supercells of up to 12 atoms, with the crystal pulled and pushed by up to 0.8%.", "The modes and the stiffness are kept as at 0 K, so above 300 K a real crystal's coefficient usually rises further than these do.", "The full quasi-harmonic approximation, which lets the crystal soften as it swells, tends to overshoot in insulators. Here it takes each frequency as a straight line in the strain, which raised its value by 1 to 8% in our test on seven cubic crystals.", "In our test, a finer set of wavevectors typically moved the Grüneisen parameter of a group of modes by under 0.1, but by up to 0.4, and its mean frequency by up to 6%.", "Left out are defects, melting and other changes of phase, and any anharmonicity beyond the modes' shift with strain.", "A mean coefficient is over the directions, and at one temperature unless a range is named. The bulk moduli are Reuss's bound. Those at 0 and 300 K are the static lattice's at those temperatures' volumes, so they have only the softening that comes from swelling. The modes are grouped by frequency, and their Grüneisen parameters are weighted by heat capacity. Those, the thermal pressures and any compliances are at the volume of 0 K with zero-point motion, and the mean coefficient is the thermal pressure over three times the modulus there."], "caution": "The crystal's structure or ground state is in some doubt; see the notes after the results.", "structure": {"origin_choice": 2, "cell": {"a": 5.673}, "sites": [["Ge", "8a", 0.125, 0.125, 0.125]], "relaxed_in": "r²SCAN", "starting_structure": "a measured one from the Crystallography Open Database"}, "values": {"mean_linear_expansion_at_300_K_1e-6_per_K": 6.4, "mean_linear_expansion_by_temperature_1e-6_per_K": {"100 K": 2.8, "200 K": 5.6, "300 K": 6.4, "400 K": 6.7, "500 K": 6.9, "700 K": 7.0, "1000 K": 7.1, "1300 K": 7.2}, "mean_linear_expansion_from_300_to_1000_K_1e-6_per_K": 7.0, "fully_quasi_harmonic_expansion_at_300_K_1e-6_per_K": 6.6, "mean_gruneisen_parameter_at_300_K": 0.81, "mean_frequency_by_third_of_the_modes_cm-1": {"lowest": 86, "middle": 208, "highest": 275}, "gruneisen_parameter_by_third_of_the_modes": {"lowest": 0.0, "middle": 1.2, "highest": 1.3}, "part_of_mean_expansion_by_third_of_the_modes_1e-6_per_K": {"lowest": 0.0, "middle": 3.1, "highest": 3.3}, "thermal_pressure_at_300_K_MPa_per_K": 1.3, "zero_point_swelling_percent_of_volume": 0.38, "volume_at_300_K_Å3_per_atom": 22.98, "density_at_300_K_g_per_cm3": 5.25, "static_bulk_modulus_GPa": 71, "bulk_modulus_at_0_K_GPa": 70, "bulk_modulus_at_300_K_GPa": 69, "heat_capacity_at_constant_pressure_at_300_K_J_per_K_mol_atoms": 23.1, "specific_heat_at_300_K_J_per_g_K": 0.319}, "measured": ["The measured bulk modulus is 74 GPa, from ultrasonic transit times under pressure, on a single crystal (Gauthier et al., Review of Scientific Instruments, 2003).", "The measured heat capacity is 23.22 J/(K·mol of atoms), at 298 K (assessed by Robie and Hemingway, U.S. Geological Survey Bulletin 2131, 1995).", "The measured linear thermal expansion is 5.67 × 10⁻⁶/K, at 293 K (assessed by Corruccini and Gniewek, NBS Monograph 29, 1961).", "The measured Grüneisen parameter is 0.785, at room temperature, from expansion, elasticity and heat capacity, on a single crystal (assessed by Childs, Aerospace Report No. TR-2002(8565)-7, 2002).", "Measured: Grüneisen parameter 0.72 (298 K).", "Measured: Grüneisen parameter 0.77 (diamond).", "Measured: Grüneisen parameter 0.72 (at normal volume (V/V0 = 1)).", "Measured: bulk modulus 75 GPa (diamond, single crystal, adiabatic).", "Measured: bulk modulus 77.2 GPa.", "Measured: bulk modulus 75 GPa (diamond, 300 K).", "Measured: density 5.323 g/cm³ (cubic, 298 K).", "Measured: density 5.33 g/cm³ (300 K, intrinsic).", "Measured: density 5.327 g/cm³ (298 K, given as specific gravity).", "Measured: heat capacity 23.25 J/(mol K) (300 K).", "Measured: heat capacity 23.3 J/(mol K) (298.15 K, evaluated compilation).", "Measured: heat capacity 22.5 J/(mol K) (diamond, 300 K).", "Measured: linear thermal expansion coefficient 6.1 10⁻⁶/K (273 to 373 K).", "Measured: linear thermal expansion coefficient 5.8 10⁻⁶/K (p-type).", "Measured: linear thermal expansion coefficient 5.8 10⁻⁶/K (300 K).", "Measured: volume 22.63 Å³/atom (diffraction).", "Measured: volume 22.64 Å³/atom (298 K, diffraction)."], "ground_state": {"method": "r²SCAN", "program": "dft", "energy_above_hull_meV_per_atom": 0, "magnetic_order": "none"}, "notes_on_the_results": {"notes": ["The wavevectors were chosen by the learned potentials PET-OMAD and PET-MAD, which give 5.8 and 7.9 × 10⁻⁶/K for the mean coefficient, on structures that the potentials relaxed and DFT didn't. In our tests such a set typically missed a denser one's mean coefficient by 1%, and one time in ten by 4%.", "Modes with a negative Grüneisen parameter cancel 7% of what the rest adds to the mean coefficient.", "In DFT the crystal passes our test of stability at the wavevectors that give these numbers, near the volume that zero-point motion gives it. It is stable throughout the zone in the learned potentials PET-OMAD, PET-MAD and PET-OMat, on structures that the potentials relaxed and DFT didn't.", "A separate calculation of its harmonic spectrum, by frozen waves, found no imaginary mode at its own wavevectors.", "The remaining notes are on the crystal's structure and ground state.", "In r²SCAN, a gap as narrow as this crystal's is often half the real one, or less."]}, "run_times": {"this_property": ["The learned potential PET-OMAD, relaxation, and quasi-harmonic phonons in supercells (2-atom unit cell): 14 s on 4 vCPUs (Intel Xeon).", "The learned potential PET-MAD, relaxation, and quasi-harmonic phonons in supercells (2-atom unit cell): 16 s on 4 vCPUs (Intel Xeon).", "The learned potential PET-OMat, relaxation, and quasi-harmonic phonons in supercells (2-atom unit cell): 13 s on 4 vCPUs (AMD EPYC).", "r²SCAN single point, 8 runs: from 1 s (2 atoms, 10×10×10 k-mesh) to 22 s (4 atoms, 500 k-points) on 4 vCPUs (Intel Xeon), summing to 53 s.", "r²SCAN single point, 18 runs (12 atoms): from 21 s to 98 s (both of those: 200 k-points) on 16 vCPUs (Intel Xeon), summing to 15 min.", "Together these used 4.2 vCPU-hours."]}}